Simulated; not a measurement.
{"formula": "Na3Bi", "space_group": "P6_3/mmc", "property": "electric field gradients and quadrupole couplings", "method": {"name": "r²SCAN+rVV10", "program": "dft", "known_error": "In our tests on 74 crystals, 83 quadrupole couplings of various elements lay typically 10% from the measured ones, and within 25% four times in five, though small ones can be far off."}, "notes": ["The gradients are for atoms at rest. Vzz is the tensor's principal value of largest size. A coupling is the size of eQVzz/h, for the isotope's tabulated quadrupole moment Q (Stone, IAEA, INDC(NDS)-0833, 2021, and for Bi arXiv:2503.19488). A site's number counts its element's sites in the structure's order. The gradients are calculated with harder PAW data than usual, which can change the gradients at elements other than Bi by about a tenth.", "Spin–orbit coupling is left out, which can move the gradients at and beside Bi. In our tests it moved some heavy elements' by next to nothing, and Bi's in Bi₂Se₃ by over half.", "The remaining notes are on the crystal's structure and ground state.", "Without spin–orbit coupling, the gap in r²SCAN+rVV10 of a compound of Pb, Bi or Po can be far wider than the real one, as it is in PbTe and Bi₂Te₃.", "With spin–orbit coupling a gap in r²SCAN+rVV10 is usually too narrow, so it needn't be nearer the real one than the gap without."], "structure": {"cell": {"a": 5.397, "c": 9.601}, "sites": [["Na", "2b", 0, 0, 0.25], ["Na", "4f", "1/3", "2/3", 0.5832], ["Bi", "2c", "1/3", "2/3", 0.25]], "relaxed_in": "r²SCAN+rVV10", "starting_structure": "a measured one from the Crystallography Open Database"}, "values": {"sites": {"Na1": {"Vzz_1e21_V_per_m2": 1.8, "asymmetry": 0.0, "isotope": "23Na", "quadrupole_coupling_size_MHz": 4.52, "highest_NQR_line_MHz": 2.26}, "Na2": {"Vzz_1e21_V_per_m2": -0.56, "asymmetry": 0.0, "isotope": "23Na", "quadrupole_coupling_size_MHz": 1.4, "highest_NQR_line_MHz": 0.7}, "Bi": {"Vzz_1e21_V_per_m2": 5.9, "asymmetry": 0.0, "Vzz_axis": "along c (towards a neighbouring Na)", "isotope": "209Bi", "quadrupole_coupling_size_MHz": 60.3, "highest_NQR_line_MHz": 10.0}}}, "ground_state": {"method": "r²SCAN+rVV10", "program": "dft", "energy_above_hull_meV_per_atom": 0, "magnetic_order": "none"}, "notes_on_the_results": {"notes": ["By Löwdin's projections, Bi's p orbital along the axis of Vzz holds 1.57 electrons, and the two across it 1.58 each on average. These counts move charge from anions to cations, so they compare only between sites with like neighbours, and to about 0.03 electron. In our tests an imbalance of under 0.2 electron followed the gradient poorly."]}, "run_times": {"this_property": ["r²SCAN+rVV10 single point with electric field gradients (8 atoms, 196 k-points, 800 eV cutoff): 21 s on 4 vCPUs (AMD EPYC).", "r²SCAN+rVV10 single point (8 atoms, 196 k-points): 9 s on 4 vCPUs (AMD EPYC).", "Together these used 2.0 vCPU-minutes."]}}